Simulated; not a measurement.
{"formula": "Ca2Ag2IrO6", "space_group": "C2/m", "property": "refractive index and optical absorption", "method": {"name": "r²SCAN by independent particles, moved to HSE06's gap, without excitons, local fields, phonons or spin–orbit coupling", "program": "dft", "known_error": "We have no test on magnets, and in our tests on 54 other crystals with direct gaps over 1.2 eV, it missed the refractive index measured below the gap by 3% on average."}, "notes": ["Spin–orbit coupling, which is left out, may change the gap and this spectrum.", "The onsets share the error of HSE06's gap. In our one test on a magnet of a 4d or 5d metal HSE06's gap was about 2 eV wider than the measured one, and in 44 magnetic insulators of 3d metals it missed by 0.7 eV on average.", "The remaining notes are on the crystal's structure and ground state.", "The magnetic orders were compared without spin–orbit coupling, which is strong on Ir, and can change which is lowest.", "r²SCAN can choose the wrong magnetic order, or give one to a crystal that really has none."], "caution": "Some of these results are doubtful; see the notes after them.", "structure": {"cell": {"a": 5.746, "b": 10.022, "c": 6.212, "beta": 95.69}, "sites": [["Ag", "4g", 0, 0.1476, 0], ["Ca", "4h", 0, 0.3352, 0.5], ["Ir", "2c", 0, 0, 0.5], ["O", "4i", 0.2952, 0, 0.6652], ["O", "8j", 0.121, 0.1441, 0.3259]], "relaxed_in": "r²SCAN", "starting_structure": "a calculated one from the Alexandria database"}, "values": {"refractive_index_at_long_wavelengths": 2.33, "electronic_permittivity": 5.43, "refractive_index_at_589_nm": 2.41, "refractive_index_at_589_nm_by_polarisation": {"along b": 2.3, "at 25° from a": 2.33, "at 31° from c": 2.67}, "birefringence_at_long_wavelengths": 0.161, "birefringence_at_589_nm": 0.364, "abbe_number": null, "onset_of_direct_absorption_at_1_per_μm_eV": 1.49, "onset_above_band_gap_eV": 0.15, "onset_of_direct_absorption_at_10_per_μm_eV": 2.03, "direct_absorption_at_589_nm_per_μm": 15, "efficiency_of_an_ideal_solar_cell_0.5_μm_thick_by_direct_absorption_percent": 28.6}, "ground_state": {"method": "r²SCAN", "program": "dft", "energy_above_hull_meV_per_atom": 70, "magnetic_order": "antiferromagnetic"}, "notes_on_the_results": {"notes": ["Every transition is moved up by 0.95 eV, which makes the least direct gap 1.34 eV, as in HSE06. That is also its band gap.", "The transition across r²SCAN's least direct gap is forbidden or nearly so: its Kane energy 2|p|²/m is under 0.01 eV. No transition at that point up to 3.0 eV higher has a mean Kane energy of 1 eV.", "Some polarisation reaches 1 per μm at 1.44 eV, and at 1.77 eV all of them do, a spread of 0.33 eV. The first polarisation lies along b and the last at 3° from a, 90° apart.", "Up to 8 eV, the mean ε₂, smoothed by 0.1 eV, has peaks of 2.9 at 2.3 eV, 4.6 at 3.7 eV and 5.2 at 6.4 eV.", "Light of 589 nm lies above the direct gap, so the index there is the real part of a complex one, which we haven't tested and which can change fast with the wavelength. The mean index doesn't rise from 656 nm to 486, where it is 2.55 and 2.40, so it has no Abbe number.", "Sunlight (AM1.5G) offers 34.9 mA/cm² above the band gap of 1.34 eV, of which a film 500 nm thick on a mirror, with no reflection at its front, absorbs 29.8. With only the radiative loss of a perfect absorber with that gap, a film's efficiency would be 28.6%. That is as uncertain as the absorption near the edge.", "The shift exceeds the gap that it corrects, so the strength of the absorption near the edge is uncertain. Where that absorption is strong, the index is uncertain too, even at long wavelengths. In a magnet one shift for all transitions is crude, and those within an ion's own shell, which colour many such crystals, are missing. If p, d or f levels of Ir form a band edge, spin–orbit coupling mixes them, which can brighten a weak or forbidden transition, though not one that parity forbids, and can shrink the spread between polarisations.", "HSE06 can hold up moments and open a false gap in a compound of a 4d or 5d metal that is really a metal, as many ruthenates and molybdates are.", "The remaining notes are on the crystal's structure and ground state.", "Without a U, the gap in r²SCAN of a compound with moments on an open d shell can be several times too narrow."]}, "run_times": {"this_property": ["HSE06 single point with band energies (22 atoms, 24 k-points, bands at 2 k-points, spin-polarised): 71 s on 16 vCPUs (AMD EPYC).", "r²SCAN single point with independent-particle optics (22 atoms, 288 k-points, 144-point k-mesh for the optics, 214 bands, k·p interpolation between the k-points, spin-polarised): 2.6 min on 16 vCPUs (AMD EPYC).", "r²SCAN single point with independent-particle optics (22 atoms, 288 k-points, 1 k-point for the optics, 56 empty bands, spin-polarised): 1.8 min on 16 vCPUs (AMD EPYC).", "Together these used 89 vCPU-minutes."]}}